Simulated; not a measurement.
{"formula": "Bi4V2O11", "space_group": "Cm", "property": "orbital make-up of the electronic states", "method": {"name": "r²SCAN, with Löwdin's projections of the states", "program": "our DFT code", "known_error": "In our tests on 61 crystals, our DFT code and VASP agreed within 0.05 eV on a centre and 1 point on a share nine times in ten, but another choice of orbitals often changes a share by 10 to 60% of itself, and typically moves a centre by 0.1 eV, or by 0.3 for an early metal's d and 0.7 for a metal's p."}, "notes": ["Our DFT code projects the states on free atoms' orbitals, made orthogonal by Löwdin's method, and our own script averages over energy, so counts and shares are approximate.", "A shell's centre is the mean energy of the middle 80% of its filled states, over all its element's atoms, and its marks are the means around their 10% and 90% points. Its count includes its share of the bonds, so a formally empty shell has one too.", "What a shell has below the lowest energy that is counted, as in the 2s bands of N, O and F, is left out, so its count can be short.", "Energies are from the valence-band top, and states are counted down to −12 eV, or −17 for Bi 6s. A shell may have gaps between its marks, so its centre is a mean and needn't be a level. Weight in a distant band can pull a mark far out, and the centre too.", "The shares of the highest filled and the lowest empty state are means over any states that are degenerate with them. Those within 0.3 eV can differ, since a flatter band nearby can outweigh that state.", "The rest of the states lies in shells that aren't named, such as most elements' outer s, or in no orbital, as between the atoms. Most metals' empty p shells aren't projected on, so their neighbours' counts and shares take in part of that weight.", "These states are calculated without spin–orbit coupling, which would split Bi 6p.", "The remaining notes are on the crystal's structure and ground state.", "With spin–orbit coupling a gap in r²SCAN is usually too narrow, so it needn't be nearer the real one than the gap without."], "caution": "The crystal's structure or ground state is in some doubt; see the notes after the results.", "structure": {"cell": {"a": 6.054, "b": 14.491, "c": 5.967, "beta": 101.22}, "sites": [["Bi", "4b", 0, 0.1653, 0], ["Bi", "4b", -0.0071, 0.3308, 0.5028], ["V", "2a", 0.4486, 0, 1.0067], ["V", "2a", 0.9811, 0, 0.5337], ["O", "2a", 0.0846, 0, 0.2999], ["O", "2a", 0.2053, 0, 0.7801], ["O", "2a", 0.6775, 0, 0.899], ["O", "4b", 0.2113, 0.2482, 0.8309], ["O", "4b", 0.1438, 0.234, 0.3171], ["O", "4b", 0.3372, 0.3993, 0.5449], ["O", "4b", 0.4376, 0.0995, 0.1566]], "relaxed_in": "r²SCAN", "starting_structure": "a calculated one from the Materials Project"}, "values": {"filled_shells": {"Bi 6s": {"electrons_per_atom": 1.7, "centre_eV": -8.0, "lower_mark_eV": -9.9, "upper_mark_eV": -1.0}, "Bi 6p": {"electrons_per_atom": 1.3, "centre_eV": -3.45, "lower_mark_eV": -4.8, "upper_mark_eV": -1.2}, "V 3d": {"electrons_per_atom": 3.0, "centre_eV": -3.6, "lower_mark_eV": -4.9, "upper_mark_eV": -1.9}, "O 2p": {"electrons_per_atom": 4.9, "centre_eV": -2.51, "lower_mark_eV": -4.9, "upper_mark_eV": -0.8}}, "shares_within_0.3_eV_of_the_valence_band_top_percent": {"O 2p": 78, "Bi 6s": 14, "Bi 6p": 6, "the rest": 2}, "shares_within_0.3_eV_of_the_conduction_band_bottom_percent": {"V 3d": 65, "O 2p": 21, "Bi 6p": 10, "the rest": 4}, "shares_of_the_highest_filled_state_percent": {"O 2p": 78, "Bi 6s": 15, "Bi 6p": 5, "the rest": 2}, "shares_of_the_lowest_empty_state_percent": {"V 3d": 66, "O 2p": 18, "Bi 6p": 11, "the rest": 5}}, "ground_state": {"method": "r²SCAN", "program": "our DFT code", "energy_above_hull_meV_per_atom": 39, "magnetic_order": "none"}, "notes_on_the_results": {"notes": ["The remaining notes are on the crystal's structure and ground state.", "The crystal's relaxation moved far from the starting structure.", "Such an estimate is often off by about 10 meV per atom. The estimate rests on a structure that a learned potential relaxed, and DFT didn't.", "Another structure of this formula, one from the Materials Project in space group P2_1/c, lies 34 meV per atom below the crystal.", "Without spin–orbit coupling, a wide gap in r²SCAN of an oxide of Bi is typically within about 10% of the measured edge of absorption."]}, "run_times": {"this_property": ["Our DFT code, r²SCAN single point with density of states (17 atoms, 5×5×5 k-mesh, 10×10×10 k-mesh for the density of states): 54 s on 16 vCPUs (AMD EPYC)."]}}